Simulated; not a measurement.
{"formula": "ZnPuCl6", "space_group": "P-31m", "property": "effective masses", "method": {"name": "r²SCAN+rVV10 without spin–orbit coupling or phonons, as the bare bands' conductivity masses, averaged over each edge's carriers at 300 K", "program": "The DFT code and BoltzTraP2 26.3.1"}, "notes": ["A carrier's mass is the harmonic mean over directions.", "The distance to the next band is the least at one k-point, among the states within 0.1 eV of the edge.", "A density-of-states mass is that of one band with both spins which would hold as many carriers.", "The moments are held in their order, which a real crystal may have lost at 300 K. Another order, even of nearly the same energy, can halve or double a heavy mass.", "Values are capped at 50 mₑ. A heavier mass is only rough, and the interpolation's noise can make it far too light.", "In reality an actinide's 5f bands are much changed by spin–orbit coupling and by correlation, which are left out, so the figures for any edge that is made of them are only a rough guide.", "Coordinates of k are in the reciprocal axes of the conventional cell.", "The remaining notes are on the crystal's structure and ground state.", "A partly filled 5f shell has several states in r²SCAN, and a calculation can end in one that is up to 0.1 eV per atom above the lowest, with another gap and another ranking of the magnetic orders.", "r²SCAN puts the filled 5f levels of plutonium too high and the empty ones too low, so the real gap may be much wider than r²SCAN's, as it was by 1.5 to 2 eV in our tests of three dioxides.", "r²SCAN+rVV10 can choose the wrong magnetic order, or give one to a crystal that really has none."], "caution": "Some of these results are doubtful; see the notes after them.", "structure": {"cell": {"a": 6.216, "c": 6.454}, "sites": [["Zn", "1a", 0, 0, 0], ["Pu", "1b", 0, 0, 0.5], ["Cl", "6k", 0.3144, 0, 0.2327]], "relaxed_in": "r²SCAN+rVV10", "starting_structure": "a calculated one from the Alexandria database"}, "values": {"electron_mass_mₑ": "over 50", "electron_masses_by_direction_mₑ": {"in the ab plane": "over 50", "along c": 21}, "electron_density_of_states_mass_mₑ": 18, "effective_density_of_conduction_states_at_300_K_per_cm3": 2e+21, "conduction_bottom_at": "A", "distance_to_the_next_conduction_band_of_its_spin_eV": 0.39, "distance_to_the_conduction_bottom_of_the_other_spin_eV": 0.98, "hole_mass_mₑ": 3.1, "hole_masses_by_direction_mₑ": {"in the ab plane": 24, "along c": 1.1}, "hole_density_of_states_mass_mₑ": 3.3, "effective_density_of_valence_states_at_300_K_per_cm3": 1.5e+20, "valence_top_at": "Γ", "distance_to_the_next_valence_band_of_its_spin_eV": 0.25, "distance_to_the_valence_top_of_the_other_spin_eV": 0.39}, "ground_state": {"method": "r²SCAN+rVV10", "program": "dft", "energy_above_hull_meV_per_atom": 79, "magnetic_order": "ferromagnetic", "kind_of_order_is_decided_in_this_method": false}, "notes_on_the_results": {"notes": ["Electrons, whose edge lies at A: 270 mₑ in the ab plane and 21.2 along c, with a harmonic mean of 55. Their density-of-states mass, that of one band with both spins which would hold as many carriers as all their valleys do, is 18.5 mₑ. At the edge's own wavevector, the next band of its spin lies 0.57 eV higher. Among the states within 0.1 eV of the edge, that vertical distance falls to about 0.39 eV. The other spin's edge lies about 0.98 eV higher.", "HSE06 puts the valence top near k = (0.66, −0.33, 0.37), so the holes' masses may differ from these.", "The gap of these bands, 1.11 eV, is well under HSE06's, 2.65, so their edges may be other states than the real ones, or have other shapes.", "The remaining notes are on the crystal's structure and ground state.", "The crystal's relaxation began in space group C2/m with 8 atoms in the primitive cell, and ended within 0.03 Å of the higher symmetry of space group P-31m.", "The ground state's moments on plutonium are the spins alone, without the orbital moments that spin–orbit coupling brings. The real moments on plutonium, and their order, may be quite different, or they may vanish.", "The magnetic order is undecided, since the lowest states are too close to rank with confidence."], "on_the_method": {"known_error": "We have no test on magnets or on bands as narrow as its electrons' and holes', whose masses depend strongly on the functional, and whose real carriers often hop as small polarons."}}, "run_times": {"this_property": ["r²SCAN+rVV10 single point with band energies, 5 runs (8 atoms, 6×6×6 k-mesh, spin-polarised): from 23 s (bands at 300 k-points) to 68 s (bands at 320 k-points) on 16 vCPUs, summing to 3.6 min.", "BoltzTraP2, band interpolation and Boltzmann transport (8 atoms, 8 bands, 599 irreducible k-points): 6 s on 4 vCPUs (AMD EPYC).", "Together these used 58 vCPU-minutes."]}}